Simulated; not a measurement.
{"formula": "CaPtZn2", "space_group": "Pnma", "property": "relaxed structure and formation energy", "method": {"name": "r²SCAN", "program": "our DFT code", "known_error": "On alloys and other crystals with few anions or none in our tests, it missed measured formation enthalpies by 0.05 eV per atom and volumes by 1.5% on average. Its competing phases and elements may have used any of our builds. Put on one zero, their energies agreed within 0.13 meV per atom in nine of ten, but about one magnetic run in fifty ended in another state."}, "notes": ["A learned potential took the relaxation's first steps, and DFT finished it. No distortion of lower symmetry was looked for, except any that an order of spins or orbitals brings, so the crystal may be unstable against one.", "The values with spin–orbit coupling rest on a further run, with no atom moved. All the others leave it out. In our tests on six compounds, our DFT code and VASP differed by 0.01 eV per atom on average in the coupling's effect on the formation energy.", "The hull is built from a list of measured and predicted phases of these elements, in the same method. Most of those were relaxed by a learned potential and then loosely by DFT, which in a few left the potential's cell as it was.", "In our tests the cohesive energies of 22 transition metals missed by 0.4 eV per atom on average, and a compound carries its elements' errors in proportion.", "The states at the Fermi level are averaged over about 0.1 eV.", "The formation energy is relative to fcc Ca, fcc Pt and hcp Zn.", "Our list of phases has no other structure of this formula, so none was compared."], "structure": {"cell": {"a": 7.63, "b": 7.034, "c": 5.669}, "sites": [["Ca", "4c", 0.0392, 0.25, 0.1094], ["Pt", "4c", 0.3667, 0.25, 0.8527], ["Zn", "8d", 0.158, 0.0575, 0.5894]], "relaxed_in": "r²SCAN", "before_relaxation": {"source": "a calculated one from the Open Quantum Materials Database", "space_group": "Pnma", "cell": {"a": 7.756, "b": 7.182, "c": 5.592}, "sites": [["Ca", "4c", 0.039, 0.25, 0.1122], ["Pt", "4c", 0.3735, 0.25, 0.8642], ["Zn", "8d", 0.1645, 0.0584, 0.5966]]}}, "values": {"formation_energy_eV_per_atom": -0.68, "energy_above_hull_meV_per_atom": 2, "cohesive_energy_eV_per_atom": 3.36, "band_gap_eV": 0.0, "states_at_fermi_level_per_eV_per_atom": 0.44, "unenhanced_sommerfeld_coefficient_mJ_per_K2_per_mol_of_atoms": 1.04, "density_g_per_cm3": 7.99, "volume_Å3_per_atom": 19.02, "magnetic_order": "none", "formation_energy_with_spin_orbit_eV_per_atom": -0.667, "band_gap_with_spin_orbit_eV": 0.0, "states_at_fermi_level_with_spin_orbit_per_eV_per_atom": 0.43, "dimensions_of_bonding": 3, "is_polar": false, "nearest_neighbours_Å": {"Pt–Zn": 2.55, "Ca–Pt": 2.89}, "neighbours": {"Ca": "3 Pt (1 at 2.89, 1 at 2.93 and 1 at 3.32 Å) and 10 Zn at 3.14 to 3.40 Å", "Pt": "6 Zn (2 at 2.55, 2 at 2.57 and 2 at 2.62 Å) and 3 Ca (1 at 2.89, 1 at 2.93 and 1 at 3.32 Å)", "Zn": "3 Pt (1 at 2.55, 1 at 2.57 and 1 at 2.62 Å), 4 Zn (1 at 2.71, 1 at 2.74 and 2 at 3.27 Å) and 5 Ca at 3.14 to 3.40 Å [distorted anticuboctahedron]"}, "shortest_distances_of_other_pairs_Å": {"Ca–Ca": 3.78, "Pt–Pt": 3.99}, "lowest_mixture_of_other_formulas": [{"formula": "CaPtZn", "space_group": "Pnma", "share_of_atoms": 0.648, "formation_energy_eV_per_atom": -0.862, "structure_is_by_analogy": true}, {"formula": "Ca4Zn51", "space_group": "R-3", "share_of_atoms": 0.233, "formation_energy_eV_per_atom": -0.196, "structure_is_from": "the Materials Project"}, {"formula": "CaPt2Zn4", "space_group": "P4_2/mnm", "share_of_atoms": 0.119, "formation_energy_eV_per_atom": -0.65, "structure_is_from": "Alexandria"}], "energy_above_that_mixture_meV_per_atom": 2}, "notes_on_the_results": {"notes": ["The relaxed crystal is itself among the listed phases, one from OQMD.", "No lower state came from starting with parallel spins."]}, "run_times": {"relaxation_and_ground_state": ["The learned potential PET-MAD, first guess at the structure, which DFT may not use (16 atoms): 14 s on 4 vCPUs (AMD EPYC).", "Our DFT code, r²SCAN single point, 5 runs (16 atoms): from 12 s (120 k-points, light settings) to 63 s (120 k-points, spin-polarised, light settings) on 4 vCPUs, summing to 2.6 min.", "Our DFT code, r²SCAN relaxation (16 atoms, 120 k-points, 6 steps): 64 s on 4 vCPUs (Intel Xeon Platinum 8488C).", "Our DFT code, r²SCAN single point with band energies (16 atoms, 160 k-points, bands at 148 k-points): 16 s on 16 vCPUs (AMD EPYC).", "Our DFT code, r²SCAN single point with density of states (16 atoms, 64 k-points, 512-point k-mesh for the density of states): 41 s on 4 vCPUs (Intel Xeon 6975P-C).", "Our DFT code, r²SCAN+SOC single point with density of states (16 atoms, 64 k-points, 512-point k-mesh for the density of states): 5 s on one H100 GPU.", "Together these used 23 vCPU-minutes and 5 s of an H100."]}}